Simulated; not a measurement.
{"formula": "ScOsGe", "space_group": "P-62m", "property": "Mössbauer parameters", "of": {"nucleus": "189Os"}, "method": {"name": "r²SCAN", "program": "dft", "known_error": "These runs use's own PAW data, which differ from the ground state's."}, "notes": ["The parameters are for atoms at rest. Velocities are for the γ ray of 36.2 keV. The coupling is eQVzz, for the ground level's tabulated quadrupole moment Q of +860 mb (Stone, IAEA, INDC(NDS)-0833, 2021).", "The isomer shift is against a source of ¹⁸⁹Ir, from the density at the nucleus by a straight line that is fitted to the measured shifts of 5 sites. So few sites, none of them in an alloy, make the known error itself unsure, and three of them are complex ions, which we calculated in salts of our own choice. We haven't compared this nucleus's calculated couplings with measured ones.", "Spin–orbit coupling is left out, which can move the gradients at and beside Os. In our tests it moved some heavy elements' by next to nothing, and Bi's in Bi₂Se₃ by over half."], "values": {"sites": {"Os": {"isomer_shift_mm_per_s": 0.42, "quadrupole_coupling_mm_per_s": 16.65, "Vzz_1e21_V_per_m2": 23.4, "asymmetry": 0.33, "Vzz_axis": "along c"}}}, "structure": {"cell": {"a": 6.966, "c": 3.44}, "sites": [["Sc", "3f", 0.4011, 0, 0], ["Os", "3g", 0.7449, 0, 0.5], ["Ge", "1a", 0, 0, 0], ["Ge", "2d", "1/3", "2/3", 0.5]], "relaxed_in": "r²SCAN", "starting_structure": "a calculated one from the Materials Project"}, "ground_state": {"method": "r²SCAN", "program": "dft", "energy_above_hull_meV_per_atom": 0, "magnetic_order": "none"}, "notes_on_the_results": {"notes": ["By Löwdin's projections in the DFT code, Os's d orbitals hold 7.19 electrons, and dxy + dx²−y² − (dxz + dyz)/2 − dz² is +0.04, with z along the axis of Vzz. These counts move charge from anions to cations, so they compare only between sites with like neighbours, and to about 0.03 electron. A positive imbalance makes Vzz more positive, but uneven p orbitals, which aren't counted, often outweigh it."]}, "run_times": {"this_property": ["r²SCAN single point with electric field gradients (9 atoms, 3,456 k-points): 5.7 min on 4 vCPUs (Intel Xeon).", "r²SCAN single point with electric field gradients on a coarser k-mesh as a check (9 atoms, 1,539 k-points): 1.8 min on 4 vCPUs (Intel Xeon).", "r²SCAN single point (9 atoms, 686 k-points): 25 s on 4 vCPUs (AMD EPYC).", "Together these used 31 vCPU-minutes."]}}